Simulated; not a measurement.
{"formula": "SrSn4Te6", "space_group": "P1", "property": "spin–orbit splittings at the band edges", "method": {"name": "r²SCAN with spin–orbit coupling", "program": "dft", "known_error": "In our tests on 11 semiconductors with no atom heavier than tellurium, r²SCAN's split-off energies were typically 5% under the measured ones (in Carrier and Wei, arXiv:cond-mat/0403409), while its gaps are usually too narrow, and its spin splittings have had only one test against measurement (Sakano et al., arXiv:1205.3005)."}, "notes": ["The bands, and so the gap, were made self-consistent with spin–orbit coupling, with no atom moved.", "Coordinates of k are in the reciprocal axes of the conventional cell."], "caution": "Some of these results are doubtful; see the notes after them.", "structure": {"cell": {"a": 6.584, "b": 6.506, "c": 9.455, "alpha": 77.3, "beta": 76.31, "gamma": 83.43}, "sites": [["Sr", "1a", 0, 0, 0], ["Sn", "1a", 0.0875, 0.5368, 0.6503], ["Sn", "1a", 0.3386, 0.1929, 0.2315], ["Sn", "1a", 0.5983, 0.0577, 0.6539], ["Sn", "1a", 0.7262, 0.6356, 0.3169], ["Te", "1a", 0.0817, 0.5087, 0.947], ["Te", "1a", 0.1524, 0.1049, 0.6283], ["Te", "1a", 0.2738, 0.721, 0.3397], ["Te", "1a", 0.5085, 0.9309, 0.0021], ["Te", "1a", 0.6497, 0.5893, 0.6433], ["Te", "1a", 0.7489, 0.1799, 0.314]], "relaxed_in": "r²SCAN+rVV10", "starting_structure": "a calculated one from the Alexandria database"}, "values": {"r²SCAN_gap_without_the_coupling_eV": 0.25, "r²SCAN_gap_with_the_coupling_eV": 0.17, "valence_top_at": "near k = (0.51, 0.44, 0.48)", "conduction_bottom_at": "near k = (0.19, 0.26, −0.05)", "valence_spin_splitting_meV": 83, "conduction_spin_splitting_meV": 70}, "ground_state": {"method": "r²SCAN+rVV10", "program": "dft", "energy_above_hull_meV_per_atom": 101, "magnetic_order": "none"}, "notes_on_the_results": {"notes": ["In so narrow a gap the coupling may have inverted the bands, which this calculation doesn't check.", "Without the coupling, neither edge is a threefold level that lies clear of the other bands, so no split-off energy is given.", "Spins at the valence edge: the band's two branches lie 83 meV apart. The edge lies 0.063 Å⁻¹ from the zone-boundary point k = (0.5, 0.5, 0.5), where time reversal makes them meet, and 45 meV higher than the band there. The mean of the two branches is higher at the edge too, and without the coupling the edge already lies 0.06 Å⁻¹ from that point. So it has been moved by something besides the splitting, and no linear coefficient describes it. Close to that point the band's branches part by 2αk, with α of 0.82 eV Å roughly along [2 −3 0], 0.26 roughly along [3 2 −1], and 0.09 at right angles to both, which doesn't count as the edge's.", "Spins at the conduction edge: the band's two branches lie 70 meV apart, with their spins roughly along [3 −1 1]. The edge is a valley away from the k-points at which time reversal makes them meet, so it has no linear coefficient. Of such points the band comes nearest to the edge at the zone-boundary point k = (0, 0.5, 0), 115 meV higher, near which its branches part by 2αk, with α of 0.49 eV Å roughly across [3 −1 1] and next to nothing along it.", "The remaining notes are on the crystal's structure and ground state.", "The crystal's relaxation moved far from the starting structure.", "In r²SCAN+rVV10, a gap as narrow as this crystal's is often half the real one, or less."]}, "run_times": {"this_property": ["r²SCAN single point (11 atoms, 32 k-points): 18 s on 4 vCPUs (Intel Xeon).", "r²SCAN single point (11 atoms, 120 k-points): 15 s on 16 vCPUs (AMD EPYC).", "r²SCAN single point with band energies, 4 runs (11 atoms, 72 k-points): from 15 s (bands at 30 k-points) to 33 s (bands at 112 k-points) on 16 vCPUs, summing to 1.7 min.", "r²SCAN+SOC single point with band energies (11 atoms, 48 k-points, with a search for the band edges over many further k-points): 97 s on 16 vCPUs (AMD EPYC).", "Together these used 59 vCPU-minutes."]}}